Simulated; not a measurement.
{"layers_of": "CH3C", "formula": "C2H3", "series": "Only the coverage changes.", "face": "W(110)", "about": "Part of a network of reactions for the thermal atomic layer deposition of W on itself. The slab was cut from the crystal at rev-vdW-DF2's lattice (a = 3.172 Å), and is 6.7 Å thick, with its lowest 50% of atoms held. In rev-vdW-DF2's tests of this slab with Cl, CO and an adatom, a finer k-mesh than the energies' moved an energy of adsorption by up to 0.04 eV (2.1%), a wider cell (where the site was the same) by 0.010 eV (0.5%), and more held layers by 0.02 eV (0.8%), where the percentages are of those energies' mean size.", "method": "Plane-wave PAW DFT in our DFT code. rev-vdW-DF2 made the structures and vibrations, from starts that learned potentials proposed, and r²SCAN+rVV10, optB88-vdW and RPBE are single points on those structures. optB88-vdW is close kin to rev-vdW-DF2, so their agreement shows little. RPBE has no dispersion, so it binds large fragments too weakly, to the slab and to each other. A star marks what is adsorbed. Energies are electronic, with no zero-point energy unless they say so. PET-MAD ran with D3 dispersion. The slab is W64, with its lowest 32 atoms held, in a cell of 1.14 nm² by 25 Å, with a dipole correction. Its k-mesh is 3×3 for structures and 3×3 for energies, which are extrapolated from a Gaussian smearing of 0.2 eV. Each energy had a search for lower electronic states. rev-vdW-DF2's also tested for a magnet, and the other methods have spin only where it found one. Each layer is the lowest that was found with every copy whole and touching the slab, and with no atom of the slab over about 1.8 Å from its site. It has to repeat with the cell, so an order that doesn't fit is missed. Copies may not come within bonding distance, of about 1.25 single bonds, except by metal, Si or B atoms, or as bare P. Nothing here tests a layer against breaking up, or against a compound of the film.", "known_errors": ["Against 9 binding energies of H, O and small molecules on Ru, Rh and Ir, derived from measurements, the mean absolute error was 0.33 eV (29% of the mean size) in rev-vdW-DF2, 0.49 (43%) in r²SCAN+rVV10, 0.33 (29%) in optB88-vdW and 0.29 (25%) in RPBE. In rev-vdW-DF2, all of them were too strong. RPBE's error is mostly that of NH₃ and two alkanes, which it binds too weakly or not at all. In rev-vdW-DF2, 7 differences between them of over 0.2 eV (0.61 on average) were 25% off, and 100% had the right sign. So rev-vdW-DF2 missed our pass mark (0.2 eV and 25%, with differences under 50% off and 85% right in sign). Trends between faces are barely tested. No measured case had a halogen, a precursor or a large ligand, or was on Mo or a compound.", "Against the 7 densest layers seen in vacuum on Ru and Rh, the mean absolute error was 0.10 of a layer (17% of the mean size) in rev-vdW-DF2, 0.14 (23%) in r²SCAN+rVV10, 0.10 (17%) in optB88-vdW and 0.08 (14%) in RPBE. Ours end where one more molecule binds by under 30 kT, partly at assumed temperatures, and Cl's and Br's were 56% and 31% too dense in rev-vdW-DF2, though slow sticking may limit the measured ones. Against 2 measured falls of binding with coverage on Ru, the mean absolute error was 0.18 eV (41% of the mean size) in rev-vdW-DF2, 0.15 (34%) in r²SCAN+rVV10, 0.18 (40%) in optB88-vdW and 0.07 (16%) in RPBE. So rev-vdW-DF2 met our pass mark (20% in the layers, and 0.2 eV and 50% in the falls). No measured case was of a large ligand, or on Mo or a compound.", "For 42 random fragments and faces, a search twice as long from another seed differed by 0.010 eV a copy on average over 216 counts (4% of their mean change with coverage), and 0.24 at worst, where no atom of the slab had moved by over 0.8 Å. Where one had, it was 0.037 eV a copy on average over 69 counts (11% of their mean change with coverage), and 0.23 at worst.", "In 54 random cases with no spin in the narrower cells, VASP's r²SCAN+rVV10 gave the changes in a copy's mean energy with coverage within 0.011 eV of this program's on average (2.4% of their mean size), and 0.05 eV at worst."], "search": "At each count the learned potential PET-MAD began 48 to 96 relaxations, of ordered and random arrangements and of changes to the lowest. Another learned potential also ranked the lowest, with short anneals. DFT relaxed up to 4 of each count, and a lower one may exist.", "reaction": "2 CH4(g) → CH3C* + 2.5 H2(g)", "how_to_read": "A further copy's energy is the mean for those added since the row before. Structures have z from the clean slab's highest atom, and leave out H. Distances between copies leave out H. Only the last listed copy vibrates, with everything else still, and it needn't be a typical one.", "clean_face_in_rev-vdW-DF2": {"sides_Å": [[10.99, 0.0], [-3.66, 10.36]], "repeats_of_its_smallest_cell": 16, "work_function_eV": 5.02, "highest_atoms_Å": "W 0.00 0.00 -2.17; W -0.92 2.59 -2.17; W -1.83 5.18 -2.17; W -2.75 7.77 -2.17; W 2.75 0.00 -2.17; W 1.83 2.59 -2.17; W 0.92 5.18 -2.17; W 0.00 7.77 -2.17; W 5.49 0.00 -2.17; W 4.58 2.59 -2.17; W 3.66 5.18 -2.17; W 2.75 7.77 -2.17; W 8.24 0.00 -2.17; W 7.32 2.59 -2.17; W 6.41 5.18 -2.17; W 5.49 7.77 -2.17; W 0.92 1.30 0.00; W 0.00 3.88 0.00; W -0.92 6.47 0.00; W -1.83 9.06 0.00; W 3.66 1.30 0.00; W 2.75 3.88 0.00; W 1.83 6.47 0.00; W 0.92 9.06 0.00; W 6.41 1.29 0.00; W 5.49 3.89 0.00; W 4.58 6.47 0.00; W 3.66 9.06 0.00; W 9.16 1.29 0.00; W 8.24 3.88 0.00; W 7.32 6.47 0.00; W 6.41 9.06 0.00"}, "layers": [{"copies": 1, "per_nm²": 0.9, "each_further_copy_eV": {"rev-vdW-DF2": 0.43, "r²SCAN+rVV10": 0.41, "optB88-vdW": 0.48, "RPBE": 1.05, "range": "0.64 eV, 108% of their mean size (0.07 eV without RPBE)", "signs": "agree"}, "in_rev-vdW-DF2": {"copies_by_their_bonds": {"C to 4 W": 1}, "bonds_to_the_slab_Å": {"C–W": "2.08 to 2.53"}, "mean_bader_charge_e": -0.93, "work_function_eV": 4.79, "largest_move_of_a_slab_atom_Å": 0.07, "the_last_copy's_wavenumbers_cm-1": "78 109 134 269 375 476 966 989 1039 1340 1412 1416 2905 2967 2970", "structure_Å": "C 6.41 5.18 1.31; C 6.38 5.14 2.82"}}, {"copies": 4, "per_nm²": 3.5, "each_further_copy_eV": {"rev-vdW-DF2": 0.35, "r²SCAN+rVV10": 0.37, "optB88-vdW": 0.38, "RPBE": 1.0, "range": "0.65 eV, 124% of their mean size (0.03 eV without RPBE)", "signs": "agree"}, "mean_of_all_copies_eV": {"rev-vdW-DF2": 0.37, "r²SCAN+rVV10": 0.38, "optB88-vdW": 0.4, "RPBE": 1.01}, "in_rev-vdW-DF2": {"copies_by_their_bonds": {"C to 4 W": 4}, "bonds_to_the_slab_Å": {"C–W": "2.08 to 2.55"}, "to_the_nearest_other_copy_Å": "5.42 to 5.44", "mean_bader_charge_e": -0.97, "work_function_eV": 4.29, "largest_move_of_a_slab_atom_Å": 0.07, "the_last_copy's_wavenumbers_cm-1": "50 107 141 261 379 477 967 991 1042 1336 1412 1418 2898 2961 2964", "structure_Å": "C 0.92 5.19 1.30; C 0.89 5.14 2.82; C 2.74 0.00 1.30; C 2.76 0.05 2.82; C 6.42 5.18 1.30; C 6.39 5.13 2.82; C 8.24 -0.01 1.30; C 8.27 0.03 2.82"}}, {"copies": 6, "per_nm²": 5.3, "each_further_copy_eV": {"rev-vdW-DF2": 1.07, "r²SCAN+rVV10": 1.2, "optB88-vdW": 1.07, "RPBE": 1.88, "range": "0.81 eV, 62% of their mean size (0.13 eV without RPBE)", "signs": "agree"}, "mean_of_all_copies_eV": {"rev-vdW-DF2": 0.6, "r²SCAN+rVV10": 0.65, "optB88-vdW": 0.63, "RPBE": 1.3}, "in_rev-vdW-DF2": {"copies_by_their_bonds": {"C to 4 W": 4, "C to 3 W": 2}, "bonds_to_the_slab_Å": {"C–W": "2.08 to 2.67"}, "to_the_nearest_other_copy_Å": "3.23 to 3.24", "mean_bader_charge_e": -0.93, "work_function_eV": 4.11, "largest_move_of_a_slab_atom_Å": 0.08, "the_last_copy_is_bonded": "C to 4 W", "the_last_copy's_wavenumbers_cm-1": "96 144 193 249 377 472 953 994 1060 1332 1409 1416 2892 2950 2959", "structure_Å": "C 0.06 0.02 1.35; C 0.16 0.21 2.85; C 5.30 7.90 1.43; C 5.22 7.95 2.93; C 0.20 7.64 1.43; C 0.27 7.58 2.93; C 5.45 0.09 1.35; C 5.52 0.29 2.85; C 9.10 5.16 1.35; C 9.00 4.97 2.85; C 3.71 5.09 1.35; C 3.64 4.89 2.85"}}, {"copies": 8, "per_nm²": 7.0, "each_further_copy_eV": {"rev-vdW-DF2": 0.92, "r²SCAN+rVV10": 1.02, "optB88-vdW": 0.93, "RPBE": 1.86, "range": "0.94 eV, 79% of their mean size (0.10 eV without RPBE)", "signs": "agree"}, "mean_of_all_copies_eV": {"rev-vdW-DF2": 0.68, "r²SCAN+rVV10": 0.74, "optB88-vdW": 0.7, "RPBE": 1.44}, "in_rev-vdW-DF2": {"copies_by_their_bonds": {"C to 3 W": 8}, "bonds_to_the_slab_Å": {"C–W": "2.10 to 2.25"}, "to_the_nearest_other_copy_Å": "3.27", "mean_bader_charge_e": -0.93, "work_function_eV": 3.92, "largest_move_of_a_slab_atom_Å": 0.07, "the_last_copy's_wavenumbers_cm-1": "154 170 237 273 381 400 954 982 1065 1329 1413 1417 2889 2952 2982", "structure_Å": "C 2.18 2.34 1.38; C 2.23 2.46 2.89; C 6.07 5.43 1.38; C 6.02 5.31 2.89; C 6.98 10.61 1.38; C 6.93 10.49 2.89; C 5.15 0.25 1.38; C 5.10 0.13 2.89; C 8.59 7.52 1.38; C 8.64 7.64 2.89; C 0.57 5.43 1.38; C 0.52 5.31 2.89; C 7.67 2.34 1.38; C 7.72 2.46 2.89; C 3.09 7.52 1.38; C 3.15 7.64 2.89"}}, {"copies": 10, "per_nm²": 8.8, "each_further_copy_eV": {"rev-vdW-DF2": 1.77, "r²SCAN+rVV10": 1.93, "optB88-vdW": 1.76, "RPBE": 2.96, "range": "1.20 eV, 57% of their mean size (0.17 eV without RPBE)", "signs": "agree"}, "mean_of_all_copies_eV": {"rev-vdW-DF2": 0.9, "r²SCAN+rVV10": 0.98, "optB88-vdW": 0.91, "RPBE": 1.74}, "in_rev-vdW-DF2": {"copies_by_their_bonds": {"C to 3 W": 8, "C to 4 W": 2}, "bonds_to_the_slab_Å": {"C–W": "2.05 to 2.58"}, "to_the_nearest_other_copy_Å": "3.16 to 3.30", "mean_bader_charge_e": -0.89, "work_function_eV": 3.98, "largest_move_of_a_slab_atom_Å": 0.12, "the_last_copy_is_bonded": "C to 3 W", "the_last_copy's_wavenumbers_cm-1": "163 217 269 306 340 402 943 964 1078 1331 1404 1432 2938 3007 3028", "structure_Å": "C 1.56 4.72 1.37; C 1.90 4.48 2.82; C 0.00 7.76 1.38; C 0.06 7.85 2.89; C 7.59 8.23 1.37; C 7.25 8.47 2.82; C 7.93 0.22 1.41; C 7.82 0.30 2.91; C 2.30 0.47 1.47; C 2.40 0.42 2.97; C 9.16 5.19 1.38; C 9.10 5.10 2.89; C -0.47 2.12 1.47; C -0.57 2.17 2.97; C 3.34 7.50 1.47; C 3.27 7.58 2.97; C 4.89 2.37 1.41; C 4.99 2.30 2.91; C 5.81 5.45 1.47; C 5.89 5.37 2.97"}}, {"copies": 11, "per_nm²": 9.7, "each_further_copy_eV": {"rev-vdW-DF2": 2.74, "r²SCAN+rVV10": 2.73, "optB88-vdW": 2.82, "RPBE": 4.21, "range": "1.48 eV, 47% of their mean size (0.09 eV without RPBE)", "signs": "agree"}, "mean_of_all_copies_eV": {"rev-vdW-DF2": 1.07, "r²SCAN+rVV10": 1.14, "optB88-vdW": 1.09, "RPBE": 1.97}, "in_rev-vdW-DF2": {"copies_by_their_bonds": {"C to 3 W": 9, "C to 4 W": 2}, "bonds_to_the_slab_Å": {"C–W": "2.02 to 2.64"}, "to_the_nearest_other_copy_Å": "2.98 to 3.17", "mean_bader_charge_e": -0.88, "work_function_eV": 3.91, "largest_move_of_a_slab_atom_Å": 0.13, "the_last_copy_is_bonded": "C to 4 W", "the_last_copy's_wavenumbers_cm-1": "214 316 350 378 422 475 950 964 1080 1328 1433 1442 2988 3048 3073", "structure_Å": "C 7.64 8.21 1.46; C 7.83 8.14 2.94; C 2.15 0.41 1.42; C 2.20 0.33 2.91; C 5.11 9.87 1.42; C 4.94 9.89 2.92; C 5.76 5.64 1.32; C 5.23 6.02 2.69; C 3.99 3.01 1.46; C 4.20 2.92 2.94; C -0.31 2.17 1.43; C -0.34 2.20 2.93; C 7.30 2.63 1.43; C 7.28 2.75 2.93; C 1.56 4.82 1.42; C 1.42 4.81 2.92; C 9.06 5.24 1.43; C 8.88 5.31 2.92; C 0.15 7.68 1.41; C 0.38 7.60 2.90; C 1.90 10.29 1.41; C 1.92 10.16 2.91"}}, {"copies": 12, "per_nm²": 10.5, "each_further_copy_eV": {"rev-vdW-DF2": 2.74, "r²SCAN+rVV10": 2.82, "optB88-vdW": 2.8, "RPBE": 4.02, "range": "1.28 eV, 41% of their mean size (0.08 eV without RPBE)", "signs": "agree"}, "mean_of_all_copies_eV": {"rev-vdW-DF2": 1.21, "r²SCAN+rVV10": 1.28, "optB88-vdW": 1.23, "RPBE": 2.14}, "in_rev-vdW-DF2": {"copies_by_their_bonds": {"C to 3 W": 8, "C to 4 W": 4}, "bonds_to_the_slab_Å": {"C–W": "2.05 to 2.66"}, "to_the_nearest_other_copy_Å": "2.96 to 3.10", "mean_bader_charge_e": -0.86, "work_function_eV": 3.85, "largest_move_of_a_slab_atom_Å": 0.11, "the_last_copy_is_bonded": "C to 4 W", "the_last_copy's_wavenumbers_cm-1": "216 305 359 378 381 465 929 964 1079 1325 1444 1452 3043 3090 3101", "structure_Å": "C -1.79 5.16 1.44; C -1.70 5.17 2.94; C 1.87 10.32 1.42; C 1.90 10.21 2.92; C 2.14 0.44 1.41; C 2.15 0.40 2.91; C 7.62 8.21 1.43; C 7.57 8.17 2.93; C 3.35 7.33 1.41; C 3.25 7.23 2.90; C 1.53 4.74 1.43; C 1.57 4.79 2.92; C 7.28 2.64 1.42; C 7.25 2.74 2.92; C -0.31 2.16 1.41; C -0.33 2.20 2.91; C 5.16 9.95 1.42; C 4.99 10.14 2.89; C 5.80 5.62 1.41; C 5.89 5.73 2.90; C 3.99 3.01 1.42; C 4.16 2.82 2.89; C -0.05 7.79 1.44; C -0.14 7.79 2.94"}}, {"copies": 14, "per_nm²": 12.3, "mean_of_all_copies_eV": {"rev-vdW-DF2": 2.01, "r²SCAN+rVV10": 2.15, "optB88-vdW": 2.03, "RPBE": 2.99}, "in_rev-vdW-DF2": {"copies_by_their_bonds": {"C to 4 W": 6, "C to 3 W": 4, "C to 1 W": 2, "C to 2 W": 2}, "bonds_to_the_slab_Å": {"C–W": "1.84 to 2.55"}, "to_the_nearest_other_copy_Å": "2.52 to 2.89", "mean_bader_charge_e": -0.75, "work_function_eV": 3.38, "largest_move_of_a_slab_atom_Å": 0.85, "the_last_copy_is_bonded": "C to 4 W", "the_last_copy's_wavenumbers_cm-1": "320 350 387 410 459 563 961 968 1047 1318 1453 1477 3079 3154 3171", "structure_Å": "C -0.01 3.51 2.65; C -0.02 3.36 4.12; C 3.36 4.99 1.46; C 2.93 4.94 2.91; C -0.36 9.27 1.71; C -0.27 9.33 3.20; C 8.83 5.01 1.47; C 8.41 4.93 2.90; C 8.14 7.77 1.22; C 8.20 7.88 2.71; C 1.92 2.56 1.33; C 2.67 2.17 2.57; C 5.45 0.34 1.42; C 5.48 0.75 2.85; C 7.45 2.53 1.31; C 8.05 2.10 2.61; C 5.75 5.98 1.71; C 5.58 6.35 3.13; C 5.53 3.65 2.66; C 5.54 3.51 4.13; C 0.24 0.17 1.41; C 0.36 0.44 2.87; C 5.14 9.51 1.62; C 5.13 9.68 3.12; C 0.28 5.94 1.71; C 0.13 6.24 3.17; C 2.68 7.78 1.23; C 2.70 7.93 2.73"}}, {"copies": 16, "per_nm²": 14.1, "mean_of_all_copies_eV": {"rev-vdW-DF2": 2.66, "r²SCAN+rVV10": 2.83, "optB88-vdW": 2.75, "RPBE": 3.78}, "in_rev-vdW-DF2": {"copies_by_their_bonds": {"C to 3 W": 12, "C to 4 W": 2, "C to 1 W; C to 4 W; H to 1 W": 1, "C to 2 W; C to 5 W; H to 1 W (×2)": 1}, "bonds_to_the_slab_Å": {"C–W": "2.03 to 2.40", "H–W": "1.83 to 1.92"}, "to_the_nearest_other_copy_Å": "2.51 to 2.75", "mean_bader_charge_e": -0.82, "work_function_eV": 3.58, "largest_move_of_a_slab_atom_Å": 0.89, "the_last_copy_is_bonded": "C to 3 W", "the_last_copy's_wavenumbers_cm-1": "307 339 398 469 594 608 860 940 993 1388 1446 1513 3024 3108 3200", "structure_Å": "C 7.96 9.84 1.38; C 7.42 9.87 2.72; C 7.80 2.22 1.40; C 7.23 2.15 2.76; C 2.00 10.34 0.97; C 1.91 9.98 2.38; C 6.04 7.57 1.53; C 5.93 7.40 3.03; C 2.96 7.69 1.28; C 3.18 7.64 2.78; C 10.60 2.05 1.51; C 10.42 2.23 3.00; C -2.20 7.18 1.53; C -2.12 7.51 2.96; C 4.80 2.54 1.10; C 4.55 2.72 2.58; C 2.39 1.60 1.40; C 2.00 1.72 2.81; C 3.72 5.08 0.20; C 4.34 5.25 1.55; C 0.53 6.83 1.82; C 0.58 6.80 3.33; C -0.55 9.51 1.70; C -0.57 9.77 3.19; C -1.20 4.59 1.52; C -1.39 4.69 2.97; C 7.08 4.85 1.52; C 6.92 4.90 3.03; C 1.59 4.32 1.60; C 1.89 4.44 3.08; C 4.93 10.07 1.52; C 4.85 10.23 3.04"}}], "denser_layers": "The search stopped once further copies bound over 3.5 eV more weakly than a lone one on PET-MAD. Beyond 12 in the cell further copies bind over 3.5 eV more weakly than a lone one in rev-vdW-DF2, so those rows are forced packings. A real layer may saturate well before that, or take up more by rebuilding the face further.", "lower_structures": ["In rev-vdW-DF2, with 14 in the cell, a start in which two copies came within bonding distance ended 0.79 eV a cell lower, so that layer is at best metastable."], "whether_the_methods_agree_on_further_copies": {"margin_eV": 0.05, "on_each_member's_sign": {"agree": 7, "disagree": 0}, "on_each_pair's_order": {"agree": 18, "disagree": 1, "too_close_to_tell": 2}}, "doubts": ["Some of these results are doubtful; see the notes after them."], "notes_on_the_results": {"doubts": ["The layer of 13 has no energy. In DFT two copies joined.", "With 14, 16 in the cell, atoms of the slab move by up to 0.9 Å, which the listed structures don't show. So those energies include a lifting of atoms or a rebuilding of the face, which wasn't searched for itself. They can lie several eV a cell above the lowest, so no further copy's energy is listed between such a row and the next."]}, "run_times": ["a search for a fragment's layers with the learned potential PET-MAD (144 atoms): 2,980 s on 16 vCPUs (Intel Xeon).", "anneals by molecular dynamics, and relaxations with a learned potential, and not DFT, 10 runs (69 to 144 atoms): 107 to 177 s each on one shared H100.", "relaxations with a learned potential, and not DFT, 10 runs (69 to 144 atoms): 1 to 6 s each on one shared H100.", "rev-vdW-DF2 relaxation of a slab in our DFT code, 39 runs (64 to 144 atoms): 63 to 1,662 s each on 16 vCPUs (AMD EPYC, Intel Xeon).", "rev-vdW-DF2 single point on a slab in our DFT code, with a search for lower electronic states, 11 runs (64 to 144 atoms): 122 to 1,200 s each on 16 vCPUs (AMD EPYC, Intel Xeon).", "r²SCAN+rVV10 single point on a slab in our DFT code, with a search for lower electronic states, 10 runs (64 to 144 atoms): 147 to 519 s each on 16 vCPUs (AMD EPYC, Intel Xeon).", "optB88-vdW single point on a slab in our DFT code, with a search for lower electronic states, 10 runs (64 to 144 atoms): 45 to 253 s each on 16 vCPUs (AMD EPYC, Intel Xeon).", "RPBE single point on a slab in our DFT code, with a search for lower electronic states, 10 runs (64 to 144 atoms): 29 to 74 s each on 16 vCPUs (AMD EPYC, Intel Xeon).", "rev-vdW-DF2 force constants of an adsorbate by finite differences in our DFT code, 9 runs (69 to 144 atoms): 932 to 3,540 s each on 16 vCPUs (AMD EPYC, Intel Xeon)."]}